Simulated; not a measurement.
{"formula": "BaO2", "space_group": "I4/mmm", "property": "the electronic and static permittivities, Born charges and optical vibrations at Γ", "method": {"name": "the dielectric response, starting from the crystal as relaxed in r²SCANh", "program": "our DFT code", "run_in": "r²SCANh", "as_run": ["Our DFT code calculated the response to a field and the vibrations at Γ by perturbation theory in r²SCANh, for the relaxed crystal."], "by_quantity": ["birefringence: r²SCANh, of the electrons alone, at long wavelengths; in size", "refractive index: r²SCANh, of the electrons alone, at long wavelengths"], "in_general": "Perturbation theory gives the electronic permittivity and, except in most magnets, the Born charges. Where it can't take the ground state's functional, another stands in. Harmonic vibrations give the ions' part. Against measurements, r²SCAN's electronic permittivity was typically 5% off (HSE06's 2%), at worst 31% high or 66% low, and the top frequency 3%. Across 120 crystals, r²SCAN's static permittivity was typically 4% off below 20, and 21% above. Our DFT code gives the electrons' response and force constants. A repeat uses VASP. Our own scripts take slopes where runs give only forces or Berry phases, impose symmetry and sum rules, find the modes, and apply Gonze and Lee's formulas."}, "notes": ["Our DFT code calculated the response to a field and the vibrations at Γ by perturbation theory in r²SCANh, for the relaxed crystal."], "structure": {"cell": {"a": 3.803, "c": 6.842}, "sites": [["Ba", "2a", 0, 0, 0], ["O", "4e", 0, 0, 0.3926]], "relaxed_in": "r²SCANh", "starting_structure": "a measured one from the Crystallography Open Database"}, "values": {"electronic_permittivity": 3.25, "static_permittivity": 13.4, "refractive_index": 1.803, "birefringence": 0.072, "lowest_optical_vibration_at_Γ_in_cm⁻¹": 172, "highest_vibration_at_Γ_without_the_longitudinal_shift_in_cm⁻¹": 938, "highest_vibration_at_Γ_with_the_longitudinal_shift_in_cm⁻¹": 938}, "notes_on_the_results": {"notes": ["Electronic permittivity ε∞, with the ions held: 3.16 in the plane of a and b and 3.42 along c, with a mean of 3.25. Well below the gap and above the vibrations, the mean gives a refractive index of 1.803, and the birefringence is 0.072, with the higher index for a field along c.", "Born charges in e, as means over directions: Ba +2.84, O −1.42.", "Static permittivity, with the ions free and the cell held: 13.9 in the plane of a and b and 12.5 along c, with a mean of 13.4. Of the 10.2 that the ions add to the mean, 7.18 comes from the vibration at 172 cm⁻¹ (kinetic energy 81% O and 19% Ba) and 3.01 from that at 179 cm⁻¹ (81% O and 19% Ba). The polar vibrations' mean frequency, weighted by what each adds and taken over inverse squares, is 174 cm⁻¹.", "Optical vibrations at Γ, without the longitudinal shift, in cm⁻¹: 172* (×2), 179*, 197 (×2), 938. Those marked * are infrared-active. The lowest one's kinetic energy is 81% O and 19% Ba, and the highest one's 100% O. With the field that a long polar wave brings, the polar vibrations reach 361 cm⁻¹ at most, so the highest frequency is still the 938 of one that isn't polar."]}, "run_times": {"this_calculation": ["Our DFT code, r²SCANh DFPT Γ-point phonons with their ground state (3 atoms, 7×7×7 k-mesh): 1.7 min on 16 vCPUs (AMD EPYC).", "Our DFT code, r²SCANh single point (3 atoms, 5×5×5 k-mesh): 10 s on 16 vCPUs (AMD EPYC).", "Our DFT code, r²SCANh DFPT permittivity and Born charges with their ground state (3 atoms, 5×5×5 k-mesh): 25 s on 16 vCPUs (AMD EPYC).", "Together these used 37 vCPU-minutes."]}}